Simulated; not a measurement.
{"material": "amorphous C₉₂H₈ at 2.359 g/cm³", "nominal_atomic_percent": {"C": 92.0, "H": 8.0}, "how_its_cells_were_made": "Learned potentials (NEPs) cooled 6 melts of about 105 atoms (starting temperature 4000 K) at 140 to 560 K/ps, at the stated density. Of several coolings of each, the amorphous one of lowest energy was annealed by the learned potential PET-MAD. The amorphous ones were 4 from NEP89. VASP, in r²SCAN+rVV10 without spin, then relaxed each glass's atoms at 0 K. Springs hindered gas molecules from forming while it was hot. The density is an input. So fast a quench leaves far more dangling bonds than a real film has, and the composition may really crystallise or unmix.", "cell": "Number 4 of 4. One cell's values scatter about the glass's.", "atoms_in_the_cell": {"C": 97, "H": 8}, "structure": {"method": "A learned potential's quench, last relaxed in r²SCAN+rVV10 by our DFT code.", "cubic_cell_side_angstrom": 9.382, "positions_angstrom": {"C": [[7.99, 0.58, 4.14], [4.95, 4.76, 5.62], [7.02, 9.03, 4.0], [2.07, 5.6, 5.65], [1.51, 7.85, 0.81], [0.02, 8.34, 5.32], [5.12, 2.4, 6.64], [1.28, 2.8, 6.52], [8.92, 8.83, 8.82], [5.92, 8.92, 1.87], [0.41, 1.39, 0.66], [2.36, 0.62, 4.92], [1.93, 5.53, 7.09], [7.57, 3.6, 0.74], [6.46, 9.15, 7.01], [0.21, 0.82, 8.69], [3.42, 8.13, 3.12], [8.91, 6.81, 0.89], [2.96, 1.17, 5.99], [2.42, 3.2, 2.68], [1.29, 3.3, 5.15], [0.24, 7.86, 0.28], [0.69, 2.37, 4.32], [7.25, 7.58, 4.28], [5.87, 5.87, 5.85], [1.73, 4.6, 3.01], [0.32, 3.61, 7.26], [4.42, 1.19, 6.26], [6.89, 3.3, 7.91], [4.5, 8.76, 3.99], [6.91, 7.05, 7.75], [5.23, 3.11, 0.23], [0.98, 1.01, 4.56], [7.38, 5.28, 6.14], [2.58, 9.34, 8.73], [3.59, 7.46, 5.9], [7.3, 8.68, 1.38], [4.98, 4.35, 9.1], [5.54, 1.46, 3.3], [7.23, 1.24, 8.94], [6.63, 2.68, 9.3], [6.41, 5.73, 7.24], [7.14, 1.07, 7.39], [8.47, 6.04, 5.65], [4.83, 8.88, 1.06], [2.7, 5.77, 2.46], [1.28, 4.7, 4.71], [5.17, 0.02, 6.26], [4.91, 8.53, 9.05], [3.31, 0.95, 2.67], [7.93, 6.83, 3.07], [7.89, 7.28, 1.74], [3.51, 9.03, 1.77], [2.73, 6.35, 7.91], [1.95, 1.67, 6.95], [1.64, 0.77, 8.05], [0.52, 5.67, 1.04], [0.89, 4.74, 7.83], [4.98, 3.9, 6.66], [4.83, 4.18, 2.64], [6.19, 3.72, 2.78], [9.34, 5.52, 4.66], [3.18, 0.06, 3.88], [2.16, 1.8, 2.31], [2.27, 9.13, 0.87], [4.05, 5.19, 1.88], [8.68, 3.86, 9.27], [2.9, 6.57, 5.0], [7.82, 1.94, 3.67], [2.93, 5.99, 9.35], [7.05, 7.84, 6.44], [3.42, 7.44, 7.29], [8.21, 7.51, 5.5], [8.44, 1.6, 8.11], [4.32, 1.89, 3.0], [0.3, 4.81, 9.2], [8.93, 2.8, 3.52], [5.75, 9.37, 3.32], [0.36, 4.99, 2.42], [1.46, 0.98, 1.37], [4.77, 8.22, 5.37], [7.41, 4.01, 2.04], [9.29, 0.12, 4.62], [6.4, 2.24, 7.05], [8.73, 3.91, 2.7], [7.4, 9.08, 9.3], [6.05, 7.27, 5.36], [6.28, 8.35, 8.42], [3.84, 3.19, 2.96], [8.52, 3.12, 8.0], [2.97, 6.8, 3.55], [6.53, 2.43, 3.37], [5.85, 4.47, 7.82], [3.76, 8.57, 8.26], [9.04, 5.96, 3.39], [4.03, 5.26, 0.44], [1.97, 6.38, 1.1]], "H": [[9.27, 2.27, 0.99], [8.93, 8.4, 7.81], [0.97, 8.05, 5.76], [4.5, 4.54, 4.68], [7.42, 4.22, 5.94], [4.62, 2.58, 0.93], [7.85, 6.83, 8.25], [7.98, 9.37, 1.9]]}}, "density": {"method": "It's an input.", "g_per_cm3": 2.36}, "pressure": {"method": "The static pressure at that density, in r²SCAN+rVV10 by our DFT code.", "known_error": "It was within 1.5 GPa of VASP's in 19 films. It depends on the quench, and isn't a prediction of a deposited film's stress.", "gpa": -1.3}, "thermal_conductivity": {"method": "Calculated by the harmonic theory of Allen and Feldman, in r²SCAN+rVV10 without spin, by our plane-wave PAW DFT code. That relaxed the cell's atoms again at its volume, to 0.003 eV/Å, and found its force constants by perturbation theory, at 500 eV and the k-point (¼, ¼, ¼). They were interpolated to 4×4×4 wavevectors. The long-ranged forces of the Born charges are left out in this cell, where the filled and empty levels at that k-point, which may be a defect's, lie within 0.5 eV, and the levels there are smeared by 0.05 eV. A mode's diffusivity sums its couplings to the others by the heat flux, and we gave that sum's delta function a Gaussian's standard deviation of 2.8 meV, which is four spacings of the lower half of the modes. The modes have Bose–Einstein statistics, and the structure is frozen at every temperature. Anharmonicity, the long free paths of sound waves, any electrons' heat and a film's interfaces are left out.", "known_error": "It failed its check, and can read far too low. For 17 films of silicon nitride, silicon and carbon at room temperature, it gave a median 0.7 of the measured value, and 0.4 to 1.0 for eight in ten. It told them apart no better than one constant does. Hydrogenated silicon came out at a third of the measured value, and a bulk diamond-like carbon at under a tenth. Three carbon films read 0.8 to 1.5 at room temperature, and 0.4 to 0.9 at 100 K.", "cautions": ["Some of these results are doubtful; see the notes after them."], "at_300_k_w_per_m_k": 1.66, "along_x_y_and_z_at_300_k_w_per_m_k": [1.84, 1.68, 1.47], "by_temperature_w_per_m_k": {"100 K": 0.396, "150 K": 0.733, "200 K": 1.08, "250 K": 1.39, "300 K": 1.66, "400 K": 2.07, "500 K": 2.35, "600 K": 2.53}, "notes_on_the_results": {"cautions": ["In this cell, halving or doubling the Gaussian changes the value at 100 K by 29%."]}}, "notes_on_the_results": {"remarks": ["2 of the 6 melts ended with crystallites or stacked layers, and are left out."]}, "run_times": ["r²SCAN+rVV10 relaxation, perturbation theory and Allen–Feldman sums in our DFT code (105 atoms): 311 s on 16 vCPUs (AMD EPYC)."]}